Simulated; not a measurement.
{"material": "amorphous Hf₀.₆B₀.₄O₁.₈ on GaN", "family": "amorphous insulators on GaN and silicon carbide", "design": {"channel": "GaN", "host": "Hf", "guest": "B", "share": 0.4, "nitrogen": 0}, "what": "one periodic stack of amorphous Hf₀.₆B₀.₄O₁.₈ and GaN(0001), with two interfaces", "formula": "Ga120Hf24B16H18N120O81", "method": "Quenched from the melt with the learned potential PET-MAD, and partly relaxed in r²SCAN with the channel's inner planes held. The barriers use this stack's line-up, HSE06 edges for the channel, and dielectric-dependent PBE0 edges for the vibrating glass. The channel is two mirrored halves, whose backs are capped with hydrogen and face each other across a gap.", "check_against_measurements": {"summary": "Barriers for holes were compared with 18 photoemission values from three groups, mostly of simple oxides on GaN. A change of insulator within one group's values was 0.63 eV off, against 1.03 eV for predicting no change, but among the metal oxides alone it was hardly better than predicting no change. Barriers for electrons failed the same check (1.6 eV off, no better than no change), and oxynitrides, the interface's own dipole and the other properties are unchecked.", "properties": {"barrier for holes": {"bar": "missed, with an error in a change of 0.63 eV, where 0.5 was allowed and predicting no change gives 1.03", "least_change_taken_as_resolved": "0.65 eV"}}, "failed": {"barrier for electrons": "an error in a change of 1.63 eV, against a bar of 0.50 and 1.60 for predicting no change"}}, "known_limit": "Against 12 measured cases on GaN and SiC, ten of this method's conduction edges were within about 0.8 eV, as often high as low. MgO's was about 3 eV too low, and that of an oxide of Al and Ti 1.5 eV too high. So a change in the barrier for electrons between insulators was no better than predicting none.", "caveats": ["By our own rule, a cell is partly crystallised if its cations' strongest Bragg peak is over half a perfect crystal's. Glassy ones have 0.15 to 0.4 of it, and some lie between.", "The hybrid's gaps of these glasses can miss those of real films by about 2 eV either way. Silica's is 9.9 eV against a measured 8.9 (Afanas'ev and Stesmans, 2000), and MgO's barriers on GaN are 2.3 eV for holes and 0.1 for electrons, against a measured 1.2 and 2.8 (Supardan and colleagues, 2019)."], "against_photoemission": "This very pair wasn't compared. In the check's HfO₂ on GaN, the barrier for holes is 0.31 eV above the median of 2 series of measurements (whose values span 1.3 eV). This design may miss by another amount.", "quench_ps": 13.8, "partly_crystallised": false, "strongest_bragg_peak_of_the_cations": 0.173, "barriers_ev": {"electrons": 2.663, "holes": 1.193}, "r2scan_gap_at_one_k_point_ev": 2.225, "largest_force_left_ev_angstrom": 0.055, "structure_from_learned_potential": {"lattice_angstrom": [[9.567, 5.524, 0.0], [-9.567, 5.524, 0.0], [0.0, 0.0, 46.488]], "sites_fractional": [["Ga", 0.9928, 0.4958, 0.6017], ["Ga", 0.1651, 0.8305, 0.6015], ["Ga", 0.9923, 0.9944, 0.6001], ["Ga", 0.1619, 0.3327, 0.6045], ["Ga", 0.325, 0.6634, 0.6066], ["Ga", 0.3334, 0.1665, 0.6032], ["Ga", 0.5024, 0.5048, 0.6026], ["Ga", 0.6601, 0.8307, 0.6035], ["Ga", 0.4926, 0.9945, 0.6056], ["Ga", 0.6603, 0.331, 0.6023], ["Ga", 0.8335, 0.6663, 0.6044], ["Ga", 0.8307, 0.1646, 0.6043], ["N", 0.1629, 0.6623, 0.5892], ["N", 0.3308, 0.9998, 0.5893], ["N", 0.1642, 0.1659, 0.5906], ["N", 0.3312, 0.5, 0.5916], ["N", 0.4917, 0.8277, 0.5905], ["N", 0.4961, 0.3359, 0.5889], ["N", 0.6695, 0.6688, 0.5893], ["N", 0.8252, 0.9959, 0.5889], ["N", 0.6612, 0.1628, 0.5913], ["N", 0.8266, 0.498, 0.5894], ["N", 0.9974, 0.8293, 0.5887], ["N", 0.9964, 0.33, 0.5889], ["Ga", 0.1671, 0.6659, 0.5476], ["Ga", 0.3337, 0.0003, 0.5477], ["Ga", 0.1672, 0.1675, 0.548], ["Ga", 0.3329, 0.5006, 0.5486], ["Ga", 0.4983, 0.8323, 0.5485], ["Ga", 0.4995, 0.3339, 0.5473], ["Ga", 0.6678, 0.6675, 0.5477], ["Ga", 0.8313, 0.9993, 0.5474], ["Ga", 0.6659, 0.1655, 0.5485], ["Ga", 0.8324, 0.5002, 0.5476], ["Ga", 0.9994, 0.832, 0.5471], ["Ga", 0.9995, 0.3324, 0.5476], ["N", 0.0, 0.5, 0.5339], ["N", 0.1667, 0.8333, 0.5339], ["N", 0.0, 0.0, 0.5339], ["N", 0.1667, 0.3333, 0.5339], ["N", 0.3333, 0.6667, 0.5339], ["N", 0.3333, 0.1667, 0.5339], ["N", 0.5, 0.5, 0.5339], ["N", 0.6667, 0.8333, 0.5339], ["N", 0.5, 0.0, 0.5339], ["N", 0.6667, 0.3333, 0.5339], ["N", 0.8333, 0.6667, 0.5339], ["N", 0.8333, 0.1667, 0.5339], ["Ga", 0.0, 0.5, 0.4918], ["Ga", 0.1667, 0.8333, 0.4918], ["Ga", 0.0, 0.0, 0.4918], ["Ga", 0.1667, 0.3333, 0.4918], ["Ga", 0.3333, 0.6667, 0.4918], ["Ga", 0.3333, 0.1667, 0.4918], ["Ga", 0.5, 0.5, 0.4918], ["Ga", 0.6667, 0.8333, 0.4918], ["Ga", 0.5, 0.0, 0.4918], ["Ga", 0.6667, 0.3333, 0.4918], ["Ga", 0.8333, 0.6667, 0.4918], ["Ga", 0.8333, 0.1667, 0.4918], ["N", 0.1667, 0.6667, 0.478], ["N", 0.3333, 1.0, 0.478], ["N", 0.1667, 0.1667, 0.478], ["N", 0.3333, 0.5, 0.478], ["N", 0.5, 0.8333, 0.478], ["N", 0.5, 0.3333, 0.478], ["N", 0.6667, 0.6667, 0.478], ["N", 0.8333, 1.0, 0.478], ["N", 0.6667, 0.1667, 0.478], ["N", 0.8333, 0.5, 0.478], ["N", 0.0, 0.8333, 0.478], ["N", 1.0, 0.3333, 0.478], ["Ga", 0.1667, 0.6667, 0.4359], ["Ga", 0.3333, 1.0, 0.4359], ["Ga", 0.1667, 0.1667, 0.4359], ["Ga", 0.3333, 0.5, 0.4359], ["Ga", 0.5, 0.8333, 0.4359], ["Ga", 0.5, 0.3333, 0.4359], ["Ga", 0.6667, 0.6667, 0.4359], ["Ga", 0.8333, 1.0, 0.4359], ["Ga", 0.6667, 0.1667, 0.4359], ["Ga", 0.8333, 0.5, 0.4359], ["Ga", 0.0, 0.8333, 0.4359], ["Ga", 1.0, 0.3333, 0.4359], ["N", 0.0, 0.5, 0.4222], ["N", 0.1667, 0.8333, 0.4222], ["N", 0.0, 0.0, 0.4222], ["N", 0.1667, 0.3333, 0.4222], ["N", 0.3333, 0.6667, 0.4222], ["N", 0.3333, 0.1667, 0.4222], ["N", 0.5, 0.5, 0.4222], ["N", 0.6667, 0.8333, 0.4222], ["N", 0.5, 0.0, 0.4222], ["N", 0.6667, 0.3333, 0.4222], ["N", 0.8333, 0.6667, 0.4222], ["N", 0.8333, 0.1667, 0.4222], ["Ga", 0.0, 0.5, 0.3801], ["Ga", 0.1667, 0.8333, 0.3801], ["Ga", 0.0, 0.0, 0.3801], ["Ga", 0.1667, 0.3333, 0.3801], ["Ga", 0.3333, 0.6667, 0.3801], ["Ga", 0.3333, 0.1667, 0.3801], ["Ga", 0.5, 0.5, 0.3801], ["Ga", 0.6667, 0.8333, 0.3801], ["Ga", 0.5, 0.0, 0.3801], ["Ga", 0.6667, 0.3333, 0.3801], ["Ga", 0.8333, 0.6667, 0.3801], ["Ga", 0.8333, 0.1667, 0.3801], ["N", 0.1667, 0.6667, 0.3663], ["N", 0.3333, 1.0, 0.3663], ["N", 0.1667, 0.1667, 0.3663], ["N", 0.3333, 0.5, 0.3663], ["N", 0.5, 0.8333, 0.3663], ["N", 0.5, 0.3333, 0.3663], ["N", 0.6667, 0.6667, 0.3663], ["N", 0.8333, 1.0, 0.3663], ["N", 0.6667, 0.1667, 0.3663], ["N", 0.8333, 0.5, 0.3663], ["N", 0.0, 0.8333, 0.3663], ["N", 1.0, 0.3333, 0.3663], ["H", 0.3333, 1.0, 0.3444], ["H", 0.1667, 0.1667, 0.3444], ["H", 0.3333, 0.5, 0.3444], ["H", 0.5, 0.8333, 0.3444], ["H", 0.6667, 0.6667, 0.3444], ["H", 0.6667, 0.1667, 0.3444], ["H", 0.8333, 0.5, 0.3444], ["H", 0.0, 0.8333, 0.3444], ["H", 1.0, 0.3333, 0.3444], ["Ga", 0.9984, 0.4985, 0.0074], ["Ga", 0.1639, 0.8349, 0.0007], ["Ga", 0.9988, 0.0014, 0.9998], ["Ga", 0.1691, 0.3336, 0.9994], ["Ga", 0.3316, 0.6647, 0.002], ["Ga", 0.3309, 0.1645, 0.998], ["Ga", 0.4995, 0.5031, 0.0007], ["Ga", 0.6675, 0.8301, 0.0013], ["Ga", 0.5005, 0.9987, 0.9999], ["Ga", 0.663, 0.3287, 0.0001], ["Ga", 0.8351, 0.6685, 0.9989], ["Ga", 0.833, 0.1638, 0.9993], ["N", 0.1641, 0.6678, 0.0146], ["N", 0.3339, 0.0003, 0.0136], ["N", 0.1678, 0.1675, 0.0135], ["N", 0.3315, 0.4991, 0.0147], ["N", 0.4995, 0.8321, 0.014], ["N", 0.4961, 0.3331, 0.0128], ["N", 0.6692, 0.6634, 0.0145], ["N", 0.8321, 0.9979, 0.0141], ["N", 0.6672, 0.1636, 0.0138], ["N", 0.8304, 0.4981, 0.0133], ["N", 0.9989, 0.8346, 0.014], ["N", 0.0015, 0.3328, 0.0141], ["Ga", 0.1678, 0.6685, 0.057], ["Ga", 0.334, 0.001, 0.0556], ["Ga", 0.1674, 0.1666, 0.0554], ["Ga", 0.333, 0.4993, 0.0562], ["Ga", 0.5006, 0.834, 0.056], ["Ga", 0.4985, 0.3329, 0.0553], ["Ga", 0.6672, 0.6661, 0.056], ["Ga", 0.8335, 0.9997, 0.0558], ["Ga", 0.6669, 0.1658, 0.0556], ["Ga", 0.831, 0.5, 0.0563], ["Ga", 0.9997, 0.8338, 0.0557], ["Ga", 0.0004, 0.3313, 0.0565], ["N", 0.0, 0.5, 0.0696], ["N", 0.1667, 0.8333, 0.0696], ["N", 0.0, 0.0, 0.0696], ["N", 0.1667, 0.3333, 0.0696], ["N", 0.3333, 0.6667, 0.0696], ["N", 0.3333, 0.1667, 0.0696], ["N", 0.5, 0.5, 0.0696], ["N", 0.6667, 0.8333, 0.0696], ["N", 0.5, 0.0, 0.0696], ["N", 0.6667, 0.3333, 0.0696], ["N", 0.8333, 0.6667, 0.0696], ["N", 0.8333, 0.1667, 0.0696], ["Ga", 0.0, 0.5, 0.1117], ["Ga", 0.1667, 0.8333, 0.1117], ["Ga", 0.0, 0.0, 0.1117], ["Ga", 0.1667, 0.3333, 0.1117], ["Ga", 0.3333, 0.6667, 0.1117], ["Ga", 0.3333, 0.1667, 0.1117], ["Ga", 0.5, 0.5, 0.1117], ["Ga", 0.6667, 0.8333, 0.1117], ["Ga", 0.5, 0.0, 0.1117], ["Ga", 0.6667, 0.3333, 0.1117], ["Ga", 0.8333, 0.6667, 0.1117], ["Ga", 0.8333, 0.1667, 0.1117], ["N", 0.1667, 0.6667, 0.1255], ["N", 0.3333, 1.0, 0.1255], ["N", 0.1667, 0.1667, 0.1255], ["N", 0.3333, 0.5, 0.1255], ["N", 0.5, 0.8333, 0.1255], ["N", 0.5, 0.3333, 0.1255], ["N", 0.6667, 0.6667, 0.1255], ["N", 0.8333, 1.0, 0.1255], ["N", 0.6667, 0.1667, 0.1255], ["N", 0.8333, 0.5, 0.1255], ["N", 0.0, 0.8333, 0.1255], ["N", 1.0, 0.3333, 0.1255], ["Ga", 0.1667, 0.6667, 0.1676], ["Ga", 0.3333, 1.0, 0.1676], ["Ga", 0.1667, 0.1667, 0.1676], ["Ga", 0.3333, 0.5, 0.1676], ["Ga", 0.5, 0.8333, 0.1676], ["Ga", 0.5, 0.3333, 0.1676], ["Ga", 0.6667, 0.6667, 0.1676], ["Ga", 0.8333, 1.0, 0.1676], ["Ga", 0.6667, 0.1667, 0.1676], ["Ga", 0.8333, 0.5, 0.1676], ["Ga", 0.0, 0.8333, 0.1676], ["Ga", 1.0, 0.3333, 0.1676], ["N", 0.0, 0.5, 0.1814], ["N", 0.1667, 0.8333, 0.1814], ["N", 0.0, 0.0, 0.1814], ["N", 0.1667, 0.3333, 0.1814], ["N", 0.3333, 0.6667, 0.1814], ["N", 0.3333, 0.1667, 0.1814], ["N", 0.5, 0.5, 0.1814], ["N", 0.6667, 0.8333, 0.1814], ["N", 0.5, 0.0, 0.1814], ["N", 0.6667, 0.3333, 0.1814], ["N", 0.8333, 0.6667, 0.1814], ["N", 0.8333, 0.1667, 0.1814], ["Ga", 0.0, 0.5, 0.2235], ["Ga", 0.1667, 0.8333, 0.2235], ["Ga", 0.0, 0.0, 0.2235], ["Ga", 0.1667, 0.3333, 0.2235], ["Ga", 0.3333, 0.6667, 0.2235], ["Ga", 0.3333, 0.1667, 0.2235], ["Ga", 0.5, 0.5, 0.2235], ["Ga", 0.6667, 0.8333, 0.2235], ["Ga", 0.5, 0.0, 0.2235], ["Ga", 0.6667, 0.3333, 0.2235], ["Ga", 0.8333, 0.6667, 0.2235], ["Ga", 0.8333, 0.1667, 0.2235], ["N", 0.1667, 0.6667, 0.2372], ["N", 0.3333, 1.0, 0.2372], ["N", 0.1667, 0.1667, 0.2372], ["N", 0.3333, 0.5, 0.2372], ["N", 0.5, 0.8333, 0.2372], ["N", 0.5, 0.3333, 0.2372], ["N", 0.6667, 0.6667, 0.2372], ["N", 0.8333, 1.0, 0.2372], ["N", 0.6667, 0.1667, 0.2372], ["N", 0.8333, 0.5, 0.2372], ["N", 0.0, 0.8333, 0.2372], ["N", 1.0, 0.3333, 0.2372], ["H", 0.3333, 1.0, 0.2592], ["H", 0.1667, 0.1667, 0.2592], ["H", 0.3333, 0.5, 0.2592], ["H", 0.5, 0.8333, 0.2592], ["H", 0.6667, 0.6667, 0.2592], ["H", 0.6667, 0.1667, 0.2592], ["H", 0.8333, 0.5, 0.2592], ["H", 0.0, 0.8333, 0.2592], ["H", 1.0, 0.3333, 0.2592], ["B", 0.5726, 0.68, 0.95], ["Hf", 0.5963, 0.5778, 0.8259], ["O", 0.3177, 0.9769, 0.9117], ["O", 0.122, 0.646, 0.6925], ["B", 0.0432, 0.7458, 0.8919], ["Hf", 0.3154, 0.8266, 0.6698], ["O", 0.1117, 0.8465, 0.8717], ["O", 0.9566, 0.9797, 0.8354], ["O", 0.3306, 0.7033, 0.9084], ["Hf", 0.9977, 0.1416, 0.6639], ["O", 0.4641, 0.29, 0.7501], ["Hf", 0.1439, 0.9972, 0.9331], ["O", 0.0184, 0.211, 0.8437], ["O", 0.4459, 0.1515, 0.854], ["O", 0.3048, 0.083, 0.7726], ["O", 0.6199, 0.459, 0.8588], ["O", 0.3678, 0.1835, 0.6422], ["O", 0.1806, 0.3433, 0.9596], ["Hf", 0.3149, 0.9455, 0.8614], ["O", 0.9528, 0.318, 0.7849], ["B", 0.9142, 0.2864, 0.7058], ["O", 0.4277, 0.8591, 0.8596], ["O", 0.6602, 0.8007, 0.9626], ["O", 0.0931, 0.4075, 0.9157], ["O", 0.6544, 0.511, 0.791], ["O", 0.0346, 0.2946, 0.6945], ["O", 0.679, 0.9554, 0.8981], ["O", 0.0335, 0.7251, 0.7562], ["O", 0.1527, 0.8148, 0.641], ["Hf", 0.2946, 0.5122, 0.9309], ["O", 0.9654, 0.4727, 0.6403], ["O", 0.2339, 0.7074, 0.7965], ["O", 0.5032, 0.3342, 0.6815], ["O", 0.1954, 0.4203, 0.7757], ["B", 0.598, 0.6799, 0.6553], ["O", 0.4224, 0.7135, 0.7461], ["O", 0.8687, 0.171, 0.9617], ["O", 0.9292, 0.7873, 0.7023], ["O", 0.324, 0.1376, 0.9576], ["Hf", 0.5041, 0.1709, 0.9352], ["O", 0.4167, 0.352, 0.8178], ["O", 0.9071, 0.552, 0.8146], ["B", 0.0671, 0.4029, 0.7684], ["O", 0.1422, 0.3318, 0.6445], ["O", 0.5341, 0.6743, 0.9215], ["Hf", 0.9601, 0.4184, 0.8862], ["O", 0.5144, 0.3094, 0.9068], ["O", 0.1049, 0.1174, 0.9098], ["O", 0.628, 0.7987, 0.6428], ["O", 0.9778, 0.9723, 0.6397], ["Hf", 0.973, 0.5713, 0.7247], ["B", 0.8058, 0.0452, 0.7196], ["B", 0.9327, 0.8663, 0.8198], ["O", 0.6169, 0.1299, 0.9025], ["O", 0.3078, 0.6624, 0.9628], ["B", 0.2138, 0.0456, 0.6998], ["O", 0.0212, 0.0243, 0.9607], ["O", 0.0433, 0.6257, 0.8931], ["O", 0.2258, 0.9343, 0.6904], ["O", 0.801, 0.7465, 0.8199], ["Hf", 0.5614, 0.5121, 0.8971], ["O", 0.8613, 0.1937, 0.9021], ["O", 0.5462, 0.5483, 0.6426], ["Hf", 0.5145, 0.7831, 0.8849], ["O", 0.0633, 0.4827, 0.746], ["O", 0.7561, 0.5151, 0.7096], ["Hf", 0.6406, 0.2955, 0.8733], ["O", 0.6252, 0.3377, 0.6418], ["O", 0.6354, 0.6694, 0.6842], ["O", 0.2481, 0.4018, 0.8358], ["O", 0.6182, 0.2334, 0.8006], ["O", 0.0238, 0.8572, 0.801], ["O", 0.1198, 0.0639, 0.6841], ["Hf", 0.766, 0.7971, 0.716], ["B", 0.8613, 0.6888, 0.9324], ["O", 0.4831, 0.9849, 0.9592], ["Hf", 0.4272, 0.1716, 0.8098], ["B", 0.3476, 0.163, 0.7478], ["Hf", 0.6464, 0.4617, 0.7478], ["O", 0.4903, 0.5462, 0.962], ["O", 0.3569, 0.4327, 0.9018], ["B", 0.0556, 0.1162, 0.8356], ["O", 0.1714, 0.8387, 0.9608], ["O", 0.4272, 0.8358, 0.7038], ["B", 0.2852, 0.3089, 0.8271], ["O", 0.9002, 0.3963, 0.6977], ["O", 0.1945, 0.1646, 0.8275], ["Hf", 0.0954, 0.4798, 0.6672], ["O", 0.7421, 0.6246, 0.9178], ["O", 0.7946, 0.2983, 0.8496], ["O", 0.7901, 0.4094, 0.8999], ["O", 0.4836, 0.6427, 0.8073], ["Hf", 0.8249, 0.3533, 0.8078], ["O", 0.8514, 0.1465, 0.6423], ["O", 0.4545, 0.9551, 0.6434], ["Hf", 0.8712, 0.6577, 0.7862], ["Hf", 0.3342, 0.6191, 0.7821], ["Hf", 0.6865, 0.5085, 0.6701], ["B", 0.4868, 0.2733, 0.6554], ["Hf", 0.3204, 0.8273, 0.9395], ["O", 0.7498, 0.9434, 0.7396], ["Hf", 0.2122, 0.8568, 0.7792], ["O", 0.9876, 0.7871, 0.916], ["O", 0.8761, 0.6795, 0.9609], ["O", 0.2701, 0.1206, 0.7238], ["Hf", 0.029, 0.8562, 0.665], ["O", 0.6361, 0.2964, 0.9623], ["O", 0.2775, 0.6422, 0.647], ["B", 0.7216, 0.0931, 0.9011], ["O", 0.3391, 0.8743, 0.7477], ["O", 0.5675, 0.6562, 0.8656], ["O", 0.3042, 0.9618, 0.8182], ["O", 0.0693, 0.4451, 0.8495], ["B", 0.1099, 0.3549, 0.8428], ["O", 0.7384, 0.6769, 0.75], ["O", 0.8201, 0.1759, 0.7218], ["O", 0.8464, 0.669, 0.6454], ["B", 0.3979, 0.8095, 0.7322], ["O", 0.8177, 0.4654, 0.7603], ["O", 0.8504, 0.0046, 0.6952], ["Hf", 0.0104, 0.2028, 0.933]]}, "structure_after_r2scan": {"lattice_angstrom": [[9.567, 5.524, 0.0], [-9.567, 5.524, 0.0], [0.0, 0.0, 46.488]], "sites_fractional": [["Ga", 0.9959, 0.4963, 0.602], ["Ga", 0.1679, 0.8313, 0.6015], ["Ga", 0.9955, 0.9951, 0.6003], ["Ga", 0.1647, 0.3334, 0.6044], ["Ga", 0.3279, 0.6643, 0.6063], ["Ga", 0.3371, 0.1681, 0.6033], ["Ga", 0.5053, 0.5058, 0.6029], ["Ga", 0.6628, 0.8311, 0.6036], ["Ga", 0.4958, 0.9957, 0.6053], ["Ga", 0.6637, 0.3323, 0.6023], ["Ga", 0.8366, 0.6669, 0.6044], ["Ga", 0.8341, 0.1651, 0.6046], ["N", 0.1654, 0.6629, 0.5893], ["N", 0.3335, 0.0008, 0.5893], ["N", 0.1671, 0.1666, 0.5906], ["N", 0.3342, 0.501, 0.5915], ["N", 0.4946, 0.8284, 0.5905], ["N", 0.4995, 0.3374, 0.5889], ["N", 0.6723, 0.6695, 0.5894], ["N", 0.8282, 0.9961, 0.5891], ["N", 0.6647, 0.1641, 0.5913], ["N", 0.8301, 0.4989, 0.5896], ["N", 1.0, 0.83, 0.5888], ["N", 0.9991, 0.3307, 0.589], ["Ga", 0.1672, 0.666, 0.5477], ["Ga", 0.334, 0.0005, 0.5477], ["Ga", 0.1676, 0.1676, 0.5481], ["Ga", 0.3333, 0.5007, 0.5486], ["Ga", 0.4987, 0.8323, 0.5485], ["Ga", 0.4998, 0.3342, 0.5474], ["Ga", 0.6682, 0.6676, 0.5478], ["Ga", 0.8317, 0.9994, 0.5476], ["Ga", 0.6663, 0.1656, 0.5485], ["Ga", 0.8329, 0.5004, 0.5477], ["Ga", 0.9996, 0.832, 0.5472], ["Ga", 0.9998, 0.3325, 0.5477], ["N", 0.0, 0.5, 0.5339], ["N", 0.1667, 0.8333, 0.5339], ["N", 0.0, 0.0, 0.5339], ["N", 0.1667, 0.3333, 0.5339], ["N", 0.3333, 0.6667, 0.5339], ["N", 0.3333, 0.1667, 0.5339], ["N", 0.5, 0.5, 0.5339], ["N", 0.6667, 0.8333, 0.5339], ["N", 0.5, 0.0, 0.5339], ["N", 0.6667, 0.3333, 0.5339], ["N", 0.8333, 0.6667, 0.5339], ["N", 0.8333, 0.1667, 0.5339], ["Ga", 0.0, 0.5, 0.4918], ["Ga", 0.1667, 0.8333, 0.4918], ["Ga", 0.0, 0.0, 0.4918], ["Ga", 0.1667, 0.3333, 0.4918], ["Ga", 0.3333, 0.6667, 0.4918], ["Ga", 0.3333, 0.1667, 0.4918], ["Ga", 0.5, 0.5, 0.4918], ["Ga", 0.6667, 0.8333, 0.4918], ["Ga", 0.5, 0.0, 0.4918], ["Ga", 0.6667, 0.3333, 0.4918], ["Ga", 0.8333, 0.6667, 0.4918], ["Ga", 0.8333, 0.1667, 0.4918], ["N", 0.1667, 0.6667, 0.478], ["N", 0.3333, 1.0, 0.478], ["N", 0.1667, 0.1667, 0.478], ["N", 0.3333, 0.5, 0.478], ["N", 0.5, 0.8333, 0.478], ["N", 0.5, 0.3333, 0.478], ["N", 0.6667, 0.6667, 0.478], ["N", 0.8333, 1.0, 0.478], ["N", 0.6667, 0.1667, 0.478], ["N", 0.8333, 0.5, 0.478], ["N", 0.0, 0.8333, 0.478], ["N", 1.0, 0.3333, 0.478], ["Ga", 0.1667, 0.6667, 0.4359], ["Ga", 0.3333, 1.0, 0.4359], ["Ga", 0.1667, 0.1667, 0.4359], ["Ga", 0.3333, 0.5, 0.4359], ["Ga", 0.5, 0.8333, 0.4359], ["Ga", 0.5, 0.3333, 0.4359], ["Ga", 0.6667, 0.6667, 0.4359], ["Ga", 0.8333, 1.0, 0.4359], ["Ga", 0.6667, 0.1667, 0.4359], ["Ga", 0.8333, 0.5, 0.4359], ["Ga", 0.0, 0.8333, 0.4359], ["Ga", 1.0, 0.3333, 0.4359], ["N", 0.0, 0.5, 0.4222], ["N", 0.1667, 0.8333, 0.4222], ["N", 0.0, 0.0, 0.4222], ["N", 0.1667, 0.3333, 0.4222], ["N", 0.3333, 0.6667, 0.4222], ["N", 0.3333, 0.1667, 0.4222], ["N", 0.5, 0.5, 0.4222], ["N", 0.6667, 0.8333, 0.4222], ["N", 0.5, 0.0, 0.4222], ["N", 0.6667, 0.3333, 0.4222], ["N", 0.8333, 0.6667, 0.4222], ["N", 0.8333, 0.1667, 0.4222], ["Ga", 0.0, 0.5, 0.3801], ["Ga", 0.1667, 0.8333, 0.3801], ["Ga", 0.0, 0.0, 0.3801], ["Ga", 0.1667, 0.3333, 0.3801], ["Ga", 0.3333, 0.6667, 0.3801], ["Ga", 0.3333, 0.1667, 0.3801], ["Ga", 0.5, 0.5, 0.3801], ["Ga", 0.6667, 0.8333, 0.3801], ["Ga", 0.5, 0.0, 0.3801], ["Ga", 0.6667, 0.3333, 0.3801], ["Ga", 0.8333, 0.6667, 0.3801], ["Ga", 0.8333, 0.1667, 0.3801], ["N", 0.1667, 0.6667, 0.3663], ["N", 0.3333, 1.0, 0.3663], ["N", 0.1667, 0.1667, 0.3663], ["N", 0.3333, 0.5, 0.3663], ["N", 0.5, 0.8333, 0.3663], ["N", 0.5, 0.3333, 0.3663], ["N", 0.6667, 0.6667, 0.3663], ["N", 0.8333, 1.0, 0.3663], ["N", 0.6667, 0.1667, 0.3663], ["N", 0.8333, 0.5, 0.3663], ["N", 0.0, 0.8333, 0.3663], ["N", 1.0, 0.3333, 0.3663], ["H", 0.3333, 1.0, 0.3444], ["H", 0.1667, 0.1667, 0.3444], ["H", 0.3333, 0.5, 0.3444], ["H", 0.5, 0.8333, 0.3444], ["H", 0.6667, 0.6667, 0.3444], ["H", 0.6667, 0.1667, 0.3444], ["H", 0.8333, 0.5, 0.3444], ["H", 0.0, 0.8333, 0.3444], ["H", 1.0, 0.3333, 0.3444], ["Ga", 1.0, 0.5003, 0.0068], ["Ga", 0.1655, 0.8371, 0.0002], ["Ga", 0.0007, 0.0036, 0.9995], ["Ga", 0.1712, 0.3359, 0.9994], ["Ga", 0.3333, 0.6675, 0.0018], ["Ga", 0.333, 0.1669, 0.9978], ["Ga", 0.5015, 0.5059, 0.0003], ["Ga", 0.6695, 0.8326, 0.0012], ["Ga", 0.5023, 0.0011, 0.9994], ["Ga", 0.6648, 0.331, 0.9998], ["Ga", 0.8372, 0.6706, 0.9986], ["Ga", 0.8349, 0.166, 0.9989], ["N", 0.1655, 0.6698, 0.0144], ["N", 0.3358, 0.0026, 0.0135], ["N", 0.1698, 0.1696, 0.0134], ["N", 0.3337, 0.5019, 0.0145], ["N", 0.5016, 0.8348, 0.0139], ["N", 0.4979, 0.3356, 0.0126], ["N", 0.6713, 0.6656, 0.0144], ["N", 0.8343, 0.0003, 0.014], ["N", 0.6688, 0.1657, 0.0136], ["N", 0.832, 0.5002, 0.0133], ["N", 0.0008, 0.8368, 0.0138], ["N", 0.0032, 0.3348, 0.014], ["Ga", 0.1678, 0.6688, 0.0567], ["Ga", 0.3342, 0.0012, 0.0553], ["Ga", 0.1676, 0.1669, 0.0553], ["Ga", 0.3333, 0.4996, 0.056], ["Ga", 0.5009, 0.8345, 0.0558], ["Ga", 0.4986, 0.3332, 0.055], ["Ga", 0.6674, 0.6663, 0.0559], ["Ga", 0.8338, 0.0, 0.0556], ["Ga", 0.6669, 0.1659, 0.0554], ["Ga", 0.8312, 0.5003, 0.0561], ["Ga", 0.9999, 0.8342, 0.0555], ["Ga", 0.0005, 0.3316, 0.0563], ["N", 0.0, 0.5, 0.0696], ["N", 0.1667, 0.8333, 0.0696], ["N", 0.0, 0.0, 0.0696], ["N", 0.1667, 0.3333, 0.0696], ["N", 0.3333, 0.6667, 0.0696], ["N", 0.3333, 0.1667, 0.0696], ["N", 0.5, 0.5, 0.0696], ["N", 0.6667, 0.8333, 0.0696], ["N", 0.5, 0.0, 0.0696], ["N", 0.6667, 0.3333, 0.0696], ["N", 0.8333, 0.6667, 0.0696], ["N", 0.8333, 0.1667, 0.0696], ["Ga", 0.0, 0.5, 0.1117], ["Ga", 0.1667, 0.8333, 0.1117], ["Ga", 0.0, 0.0, 0.1117], ["Ga", 0.1667, 0.3333, 0.1117], ["Ga", 0.3333, 0.6667, 0.1117], ["Ga", 0.3333, 0.1667, 0.1117], ["Ga", 0.5, 0.5, 0.1117], ["Ga", 0.6667, 0.8333, 0.1117], ["Ga", 0.5, 0.0, 0.1117], ["Ga", 0.6667, 0.3333, 0.1117], ["Ga", 0.8333, 0.6667, 0.1117], ["Ga", 0.8333, 0.1667, 0.1117], ["N", 0.1667, 0.6667, 0.1255], ["N", 0.3333, 1.0, 0.1255], ["N", 0.1667, 0.1667, 0.1255], ["N", 0.3333, 0.5, 0.1255], ["N", 0.5, 0.8333, 0.1255], ["N", 0.5, 0.3333, 0.1255], ["N", 0.6667, 0.6667, 0.1255], ["N", 0.8333, 1.0, 0.1255], ["N", 0.6667, 0.1667, 0.1255], ["N", 0.8333, 0.5, 0.1255], ["N", 0.0, 0.8333, 0.1255], ["N", 1.0, 0.3333, 0.1255], ["Ga", 0.1667, 0.6667, 0.1676], ["Ga", 0.3333, 1.0, 0.1676], ["Ga", 0.1667, 0.1667, 0.1676], ["Ga", 0.3333, 0.5, 0.1676], ["Ga", 0.5, 0.8333, 0.1676], ["Ga", 0.5, 0.3333, 0.1676], ["Ga", 0.6667, 0.6667, 0.1676], ["Ga", 0.8333, 1.0, 0.1676], ["Ga", 0.6667, 0.1667, 0.1676], ["Ga", 0.8333, 0.5, 0.1676], ["Ga", 0.0, 0.8333, 0.1676], ["Ga", 1.0, 0.3333, 0.1676], ["N", 0.0, 0.5, 0.1814], ["N", 0.1667, 0.8333, 0.1814], ["N", 0.0, 0.0, 0.1814], ["N", 0.1667, 0.3333, 0.1814], ["N", 0.3333, 0.6667, 0.1814], ["N", 0.3333, 0.1667, 0.1814], ["N", 0.5, 0.5, 0.1814], ["N", 0.6667, 0.8333, 0.1814], ["N", 0.5, 0.0, 0.1814], ["N", 0.6667, 0.3333, 0.1814], ["N", 0.8333, 0.6667, 0.1814], ["N", 0.8333, 0.1667, 0.1814], ["Ga", 0.0, 0.5, 0.2235], ["Ga", 0.1667, 0.8333, 0.2235], ["Ga", 0.0, 0.0, 0.2235], ["Ga", 0.1667, 0.3333, 0.2235], ["Ga", 0.3333, 0.6667, 0.2235], ["Ga", 0.3333, 0.1667, 0.2235], ["Ga", 0.5, 0.5, 0.2235], ["Ga", 0.6667, 0.8333, 0.2235], ["Ga", 0.5, 0.0, 0.2235], ["Ga", 0.6667, 0.3333, 0.2235], ["Ga", 0.8333, 0.6667, 0.2235], ["Ga", 0.8333, 0.1667, 0.2235], ["N", 0.1667, 0.6667, 0.2372], ["N", 0.3333, 1.0, 0.2372], ["N", 0.1667, 0.1667, 0.2372], ["N", 0.3333, 0.5, 0.2372], ["N", 0.5, 0.8333, 0.2372], ["N", 0.5, 0.3333, 0.2372], ["N", 0.6667, 0.6667, 0.2372], ["N", 0.8333, 1.0, 0.2372], ["N", 0.6667, 0.1667, 0.2372], ["N", 0.8333, 0.5, 0.2372], ["N", 0.0, 0.8333, 0.2372], ["N", 1.0, 0.3333, 0.2372], ["H", 0.3333, 1.0, 0.2592], ["H", 0.1667, 0.1667, 0.2592], ["H", 0.3333, 0.5, 0.2592], ["H", 0.5, 0.8333, 0.2592], ["H", 0.6667, 0.6667, 0.2592], ["H", 0.6667, 0.1667, 0.2592], ["H", 0.8333, 0.5, 0.2592], ["H", 0.0, 0.8333, 0.2592], ["H", 1.0, 0.3333, 0.2592], ["B", 0.5783, 0.6864, 0.9497], ["Hf", 0.6131, 0.5933, 0.826], ["O", 0.3243, 0.9871, 0.9117], ["O", 0.1319, 0.6511, 0.6926], ["B", 0.0502, 0.7579, 0.8924], ["Hf", 0.3245, 0.8302, 0.6696], ["O", 0.1187, 0.858, 0.872], ["O", 0.9714, 0.0006, 0.8334], ["O", 0.3384, 0.7116, 0.9081], ["Hf", 0.0057, 0.1437, 0.6644], ["O", 0.4718, 0.3056, 0.7511], ["Hf", 0.1492, 0.0068, 0.9326], ["O", 0.0393, 0.2321, 0.8444], ["O", 0.4548, 0.1632, 0.8536], ["O", 0.3179, 0.0913, 0.7717], ["O", 0.6312, 0.4712, 0.8588], ["O", 0.3759, 0.1891, 0.6421], ["O", 0.1858, 0.3493, 0.9598], ["Hf", 0.3233, 0.9576, 0.8611], ["O", 0.9679, 0.3299, 0.7861], ["B", 0.9306, 0.2914, 0.7073], ["O", 0.4398, 0.8756, 0.8603], ["O", 0.6667, 0.8061, 0.9627], ["O", 0.0984, 0.4167, 0.9165], ["O", 0.6747, 0.522, 0.7921], ["O", 0.0481, 0.2984, 0.695], ["O", 0.6857, 0.9649, 0.8987], ["O", 0.0489, 0.7342, 0.7561], ["O", 0.1595, 0.8179, 0.6409], ["Hf", 0.3005, 0.5204, 0.931], ["O", 0.975, 0.4746, 0.6407], ["O", 0.2521, 0.7188, 0.796], ["O", 0.5124, 0.3383, 0.6816], ["O", 0.211, 0.4276, 0.7768], ["B", 0.6043, 0.6811, 0.6555], ["O", 0.4348, 0.7184, 0.7449], ["O", 0.8715, 0.1771, 0.9613], ["O", 0.9351, 0.7906, 0.7024], ["O", 0.3296, 0.1463, 0.9574], ["Hf", 0.5098, 0.1794, 0.9345], ["O", 0.4342, 0.3696, 0.817], ["O", 0.9284, 0.568, 0.8139], ["B", 0.0833, 0.4125, 0.7696], ["O", 0.1485, 0.3337, 0.6444], ["O", 0.5411, 0.6829, 0.9213], ["Hf", 0.9694, 0.4314, 0.8865], ["O", 0.523, 0.3195, 0.9065], ["O", 0.11, 0.127, 0.9097], ["O", 0.635, 0.8002, 0.6429], ["O", 0.9888, 0.9762, 0.6399], ["Hf", 0.9867, 0.5764, 0.7255], ["B", 0.821, 0.0506, 0.7212], ["B", 0.9488, 0.8848, 0.8189], ["O", 0.6239, 0.1401, 0.902], ["O", 0.3128, 0.6713, 0.9627], ["B", 0.2267, 0.0512, 0.6996], ["O", 0.0254, 0.0287, 0.9606], ["O", 0.0527, 0.6388, 0.8943], ["O", 0.2348, 0.9377, 0.6901], ["O", 0.8181, 0.763, 0.82], ["Hf", 0.5678, 0.5207, 0.8968], ["O", 0.868, 0.2037, 0.9016], ["O", 0.5514, 0.5496, 0.6428], ["Hf", 0.5222, 0.7928, 0.8849], ["O", 0.0807, 0.4921, 0.7469], ["O", 0.7658, 0.5166, 0.7104], ["Hf", 0.6517, 0.3072, 0.8726], ["O", 0.6335, 0.3429, 0.6417], ["O", 0.6434, 0.6717, 0.6844], ["O", 0.2695, 0.4223, 0.8362], ["O", 0.6258, 0.243, 0.8003], ["O", 0.0394, 0.8744, 0.8001], ["O", 0.129, 0.0676, 0.6847], ["Hf", 0.7734, 0.8009, 0.7164], ["B", 0.8667, 0.6972, 0.9326], ["O", 0.4868, 0.9908, 0.9588], ["Hf", 0.4355, 0.1831, 0.8094], ["B", 0.3614, 0.1746, 0.7474], ["Hf", 0.6606, 0.4678, 0.7492], ["O", 0.4946, 0.5523, 0.9616], ["O", 0.3629, 0.4413, 0.902], ["B", 0.0724, 0.1369, 0.8344], ["O", 0.1763, 0.8456, 0.9605], ["O", 0.4395, 0.8425, 0.7031], ["B", 0.303, 0.329, 0.826], ["O", 0.9146, 0.4003, 0.6992], ["O", 0.2098, 0.1848, 0.8252], ["Hf", 0.1057, 0.4828, 0.6674], ["O", 0.7476, 0.6332, 0.9179], ["O", 0.8105, 0.3215, 0.8488], ["O", 0.798, 0.4202, 0.8998], ["O", 0.5056, 0.6587, 0.8057], ["Hf", 0.8352, 0.3687, 0.8059], ["O", 0.8603, 0.1478, 0.6424], ["O", 0.4613, 0.9593, 0.6432], ["Hf", 0.8886, 0.6735, 0.7865], ["Hf", 0.3503, 0.6287, 0.7817], ["Hf", 0.695, 0.5119, 0.671], ["B", 0.4956, 0.2782, 0.6553], ["Hf", 0.3243, 0.8344, 0.9389], ["O", 0.7652, 0.9482, 0.741], ["Hf", 0.2285, 0.8666, 0.7787], ["O", 0.9915, 0.7976, 0.9161], ["O", 0.8822, 0.684, 0.9609], ["O", 0.2953, 0.1323, 0.7221], ["Hf", 0.0375, 0.859, 0.6654], ["O", 0.6411, 0.3027, 0.9619], ["O", 0.2853, 0.6448, 0.6468], ["B", 0.7283, 0.1029, 0.9011], ["O", 0.357, 0.8848, 0.7474], ["O", 0.5743, 0.6664, 0.8651], ["O", 0.3138, 0.9721, 0.818], ["O", 0.0946, 0.4668, 0.8521], ["B", 0.1323, 0.3757, 0.8443], ["O", 0.7522, 0.6822, 0.7502], ["O", 0.8396, 0.1826, 0.724], ["O", 0.8524, 0.6701, 0.6454], ["B", 0.4118, 0.8172, 0.7317], ["O", 0.8325, 0.4708, 0.7613], ["O", 0.8601, 0.0096, 0.6959], ["Hf", 0.015, 0.2116, 0.9329]]}, "definitions": "The barrier for holes is the channel's valence edge less the insulator's, and that for electrons is the insulator's conduction edge less the channel's. By our own rule, the glass's valence edge passes over one filled level for every 20 anions, which in oxides usually puts it 0.2 to 0.7 eV under the highest, and with nitrogen can put it further. Its conduction edge passes over up to as many empty levels that are spread over fewer than ten atoms.", "run_times": ["r²SCAN and HSE06 on the channel's crystal (4 atoms): 11 s on 16 vCPUs (Intel Xeon).", "melt, quench and vibrations of the glass with PET-MAD, 6 runs (112 atoms): 1,293 to 2,456 s each on 4 vCPUs (AMD EPYC, Intel Xeon).", "r²SCAN relaxation of the glass in the DFT code, 6 runs (112 atoms): 254 to 1,064 s each on 16 vCPUs (AMD EPYC, Intel Xeon).", "levels of the glass in the DFT code, once with HSE06 and twice with dielectric-dependent PBE0, 6 runs (112 atoms): 406 to 943 s each on 16 vCPUs (AMD EPYC, Intel Xeon).", "melt and quench of the insulator on the channel with PET-MAD, 10 runs (289 atoms): 591 to 1,967 s each on 16 vCPUs (AMD EPYC, Intel Xeon).", "r²SCAN relaxation of the stack in the DFT code, 10 runs (379 atoms): 438 to 1,733 s each on 16 vCPUs (Intel Xeon)."]}